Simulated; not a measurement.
{"formula": "LaAl2", "space_group": "Fd-3m", "property": "relaxed structure and ground state", "method": {"name": "revPBE", "program": "dft", "in_general": "The crystal is relaxed with density functional theory in a plane-wave PAW code, using revPBE, a GGA functional, with spin. DFT starts from a learned potential's guess (PET-MAD or PET-OMat) where that lies near the starting structure, and from the starting structure too where the guess goes far. A few collinear magnetic orders are tried wherever a moment survives, and the relaxation keeps the starting symmetry unless such an order lowers it. All this is at 0 K, for perfectly ordered crystals, without zero-point energy, spin–orbit coupling, a Hubbard U or long-range dispersion forces."}, "structure": {"origin_choice": 2, "cell": {"a": 8.196}, "sites": [["La", "8a", 0.125, 0.125, 0.125], ["Al", "16d", 0.5, 0.5, 0.5]], "relaxed_in": "revPBE", "starting_structure": "a calculated one from the Materials Project", "before_relaxation": {"space_group": "Fd-3m", "origin_choice": 2, "cell": {"a": 8.129}, "sites": [["La", "8a", 0.125, 0.125, 0.125], ["Al", "16d", 0.5, 0.5, 0.5]]}}, "values": {"volume_Å3_per_atom": 22.94, "density_g_per_cm3": 4.65, "formation_energy_eV_per_atom": -0.493, "band_gap_eV": 0.0, "magnetic_order": "none"}, "notes_on_the_results": {"notes": ["Relaxed LaAl₂: space group Fd-3m, 6 atoms in the primitive cell, 22.94 Å³ per atom, 4.65 g/cm³", "Neighbours: La has 12 Al at 3.40 Å and 4 La at 3.55 Å. Al has 6 Al at 2.90 Å and 6 La at 3.40 Å [icosahedron].", "Formation energy: −0.493 eV per atom, from double hcp La (space group P6_3/mmc) and fcc Al (space group Fm-3m).", "Magnetism: no moments. No lower state came from starting with parallel or opposed spins.", "Band gap (revPBE): none, so it is a metal. The density of states at the Fermi level, averaged over about 0.1 eV, is 0.71 per eV per atom."]}, "run_times": {"this_calculation": ["revPBE single point, 14 runs: from 3 s (6 atoms, 6×6×6 k-mesh, light settings) to 16 s (12 atoms, 108 k-points, spin-polarised, light settings) on 4 vCPUs, summing to 95 s.", "revPBE relaxation (6 atoms, 7×7×7 k-mesh, 4 steps): 5 s on 4 vCPUs (Intel Xeon).", "revPBE single point with band energies (6 atoms, 7×7×7 k-mesh, bands at 72 k-points): 7 s on 4 vCPUs (Intel Xeon).", "Together these used 7.1 vCPU-minutes."]}}